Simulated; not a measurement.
{"formula": "C6H6AgNO2", "space_group": "P2_1/c", "property": "effective masses", "method": {"name": "r²SCAN+rVV10 without spin–orbit coupling or phonons, as the bare bands' conductivity masses, averaged over each edge's carriers at 300 K", "program": "The DFT code and BoltzTraP2 26.3.1"}, "notes": ["A carrier's mass is the harmonic mean over directions.", "The distance to the next band is the least at one k-point, among the states within 0.1 eV of the edge.", "A density-of-states mass gives the effective density of states at 300 K, and can lie under the conductivity mass where a band isn't parabolic.", "Coordinates of k are in the reciprocal axes of the conventional cell.", "The remaining notes are on the crystal's structure and ground state.", "r²SCAN+rVV10 puts Cu's and Ag's filled d levels too high, so such a compound's gap is typically 0.6 to 1.1 eV too narrow, and can close."], "caution": "Some of these results are doubtful; see the notes after them.", "structure": {"cell": {"a": 3.662, "b": 13.389, "c": 12.683, "beta": 95.4}, "sites": [["Ag", "4e", 0.0741, 0.124, 0.4298], ["C", "4e", 0.1575, 0.7191, 0.3971], ["C", "4e", 0.2027, 0.6109, 0.3715], ["C", "4e", 0.2281, 0.606, 0.8578], ["C", "4e", 0.2718, 0.7052, 0.8271], ["C", "4e", 0.4217, 0.7225, 0.7275], ["C", "4e", 0.4842, 0.1325, 0.8356], ["O", "4e", -0.0153, 0.2392, 0.0194], ["O", "4e", 0.466, 0.6919, 0.1921], ["N", "4e", 0.1898, 0.523, 0.8815], ["H", "4e", 0.0447, 0.5919, 0.2968], ["H", "4e", 0.1123, 0.5663, 0.4361], ["H", "4e", 0.2625, 0.596, 0.6321], ["H", "4e", 0.3322, 0.1557, 0.9012], ["H", "4e", 0.3296, 0.0777, 0.7858], ["H", "4e", 0.487, 0.594, 0.36]], "relaxed_in": "r²SCAN+rVV10", "starting_structure": "a measured one from the Crystallography Open Database"}, "values": {"electron_mass_mₑ": 8.1, "electron_masses_by_direction_mₑ": {"at 2° from a": 4.7, "at 2° from the normal to the ab plane": 13, "along b": 13}, "electron_density_of_states_mass_mₑ": 6.8, "effective_density_of_conduction_states_at_300_K_per_cm3": 4.5e+20, "conduction_bottom_at": "Γ", "distance_to_the_next_conduction_band_eV": 0.0, "hole_mass_mₑ": 4.3, "hole_masses_by_direction_mₑ": {"along b": 2.4, "at 30° from [10−1]": 5.3, "at 28° from [101]": 9.9}, "hole_density_of_states_mass_mₑ": 5.6, "effective_density_of_valence_states_at_300_K_per_cm3": 3.4e+20, "valence_top_at": "zone-boundary point k = (0.5, 0, 0)", "distance_to_the_next_valence_band_eV": 0.0}, "ground_state": {"method": "r²SCAN+rVV10", "program": "dft", "energy_above_hull_meV_per_atom": 277, "magnetic_order": "none"}, "notes_on_the_results": {"notes": ["HSE06 puts the valence top near k = (0.4, 0, 0), so the holes' masses may differ from these.", "A check of the slopes at some points suggests that the interpolation makes the holes about 8% too light.", "The remaining notes are on the crystal's structure and ground state.", "Its volume ends 5% smaller than in the measured structure from which it began."], "on_the_method": {"known_error": "We have no test on bands as narrow as its electrons' and holes', whose masses depend strongly on the functional, and whose real carriers often hop as small polarons."}}, "run_times": {"this_property": ["r²SCAN+rVV10 single point with band energies, 7 runs (64 atoms, 16 k-points): from 11 s (bands at 13 k-points) to 71 s (bands at 320 k-points) on 16 vCPUs (AMD EPYC), summing to 4.6 min.", "BoltzTraP2, band interpolation and Boltzmann transport (64 atoms, 12 bands, 507 irreducible k-points): 30 s on 4 vCPUs (AMD EPYC).", "Together these used 76 vCPU-minutes."]}}